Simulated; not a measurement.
{"formula": "Cu2(OH)3Cl", "space_group": "P2_1/c", "property": "a calculation that gave no result", "of": {"calculation": "Bader's analysis"}, "method": {"name": "Bader's analysis, for the crystal as relaxed in r²SCAN+U (U = 3 eV on Cu)", "program": "dft"}, "notes": ["The remaining notes are on the crystal's structure and ground state.", "In our tests on ten oxides and oxychlorides of divalent Cu, the gap in r²SCAN with a U missed measured ones by 0.4 eV on average, and was from 1.0 too narrow to 0.4 too wide.", "r²SCAN+U can choose the wrong magnetic order, or give one to a crystal that really has none."], "caution": "The crystal's structure or ground state is in some doubt; see the notes after the results.", "structure": {"cell": {"a": 6.155, "b": 6.852, "c": 10.05, "beta": 117.01}, "sites": [["Cu", "2a", 0, 0, 0], ["Cu", "2b", 0.5, 0, 0], ["Cu", "4e", 0.0098, 0.2338, 0.2521], ["O", "4e", 0.1445, 0.5201, 0.7246], ["O", "4e", 0.2173, 0.6772, 0.4607], ["O", "4e", 0.262, 0.2089, 0.9507], ["H", "4e", 0.2649, 0.7099, 0.0278], ["H", "4e", 0.3023, 0.1854, 0.5224], ["H", "4e", 0.3225, 0.5216, 0.77], ["Cl", "4e", 0.3079, 0.5066, 0.1911]], "relaxed_in": "r²SCAN+U (U = 3 eV on Cu)", "starting_structure": "a measured one from the Crystallography Open Database"}, "ground_state": {"method": "r²SCAN+U", "program": "dft", "energy_above_hull_meV_per_atom": 0, "magnetic_order": "antiferromagnetic", "kind_of_order_is_decided_in_this_method": false}, "notes_on_the_results": {"notes": ["The DFT code has no result, since this run didn't finish.", "The remaining notes are on the crystal's structure and ground state.", "The magnetic order is undecided, since the lowest states are too close to rank with confidence.", "The gap depends on the order: in r²SCAN+U and on the same k-points, another state, with a net moment of 0.5 μB per formula unit, has a gap that is 0.10 eV narrower."]}, "run_times": {"this_calculation": ["r²SCAN+U single point with Bader charges, stopped by an error, 2 runs (36 atoms, 96 k-points, spin-polarised): 6.3 to 8.6 min each on 16 vCPUs (Intel Xeon).", "r²SCAN+U single point with Bader charges, stopped by an error (36 atoms, 96 k-points, spin-polarised): 9.9 min on 32 vCPUs (Intel Xeon).", "Together these used 9.3 vCPU-hours."]}}